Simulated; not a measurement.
{"reaction": "WF5(SMe) → WF5 + SMe", "what": "Loss of SMe from pentafluoro(methanethiolato)tungsten as a radical, in the gas", "ligands": {"SMe": "methanethiolato"}, "about": "Each species is calculated as one uncharged molecule in vacuum, in its lowest form found, whatever its form in a real solid, liquid or vapour. Molecules are chosen to fill series, and some have never been made.", "series": ["Loss of X from WF5X as a radical, in the gas"], "method": {"program": "The DFT code, in Gaussian basis sets, with all electrons and scalar relativity (X2C).", "structures": "Shapes, conformers and spins were searched with the learned potential OrbMol-v2. The lowest few of each spin were then relaxed in PBE0-D3(BJ), which also gave the harmonic vibrations. That used x2c-TZVPPall on C and H, and the energies' basis on other atoms.", "energies": "Single points on those structures, each with a search for lower electronic states, in x2c-TZVPPall (quadruple zeta from K on) with added diffuse functions, and with no counterpoise correction. Open shells are unrestricted, and so is a singlet where that lowers it. Each species has the spin that is lowest in ωB97M-V, which is the main method. ωB97M(2) is a double hybrid. Its second-order term can fail badly for a partly filled d shell, above all in the first row.", "CCSD(T)": "On restricted Hartree–Fock orbitals, in x2c-TZVPPall, plus MP2's change on going to x2c-QZVPPall with added diffuse functions. Hf to Hg instead have cc-pwCVTZ-PP and cc-pwCVQZ-PP, with core potentials. The valence is correlated, with any shells just under it, and the rest is frozen. It isn't extrapolated to a complete basis.", "thermal_terms": "An ideal gas at 1 bar, of rigid rotors with PBE0-D3(BJ)'s unscaled harmonic vibrations. The entropy of modes under about 100 cm⁻¹ is damped by Grimme's formula. Only one conformer counts, so entropies and free energies of floppy molecules are rough. All the methods share these terms, and the spin–orbit shift.", "charges_and_bond_orders": "Intrinsic charges and spin populations come from the DFT code's own form of intrinsic atomic orbitals, and bond orders are Wiberg–Mayer indices in similar orbitals.", "spin_orbit_coupling": "Its shift is that of self-consistent two-component PBE0, in a triple-zeta basis with spin–orbit core potentials on heavy atoms. A light degenerate radical has its first-order lowering instead, and a free F, Cl or Br atom has its hydride's shift plus that lowering (an atom's from the DFT code's built-in PBE atom)."}, "check_against_measurements": "This reaction counts as unchecked, as the check had too few cases like it. On 30 measured transition metals' bond enthalpies (nearly all to F, Cl or methyl, and none of them to Zr or Hf), ωB97M-V is off by a mean of 18 kJ/mol (4.8%), and passes the marks that were set beforehand.", "check_of_the_search": "Of 139 random reactions that were searched again, with 2.5 times the effort and other random starts, 0 of 263 species and 2 of 32 saddles came out over 4 kJ/mol lower. The largest fall in a barrier was 41 kJ/mol (13%). The reaction enthalpies moved by a mean of 0.1 kJ/mol (0.04%). That leaves out 1 whose repeat hadn't ended.", "products_less_reactants": {"enthalpy_at_298_K_kJ_per_mol": {"ωB97M-V": 208.1, "PBE0-D3(BJ)": 228.3, "r²SCAN-D4": 258.6, "ωB97M(2)": 232.2, "CCSD(T)": 228.1}, "agreement": "The 5 values agree on its sign. They span 50 kJ/mol, or 24% of ωB97M-V's.", "its_parts_kJ_per_mol": {"ωB97M-V electronic energy": 227.7, "spin–orbit shift": -9.3, "PBE0-D3(BJ) zero-point energy": -13.4, "heating to 298 K": 3.1}, "PBE0-D3(BJ)_entropy_at_298_K_J_per_mol_K": 185, "ωB97M-V_Gibbs_energy_at_1_bar_kJ_per_mol": {"298 K": 153, "500 K": 115, "700 K": 78}, "D3(BJ)_dispersion's_part_of_PBE0's_value_kJ_per_mol": 11.9}, "the_broken_bond_in_PBE0-D3(BJ)": {"ligand": "SMe", "distances_Å": {"W–S": 2.328}, "bond_order": 1.16, "relaxed_force_constant_N_per_m": 247, "ligand's_intrinsic_charge_e": -0.05, "ligand's_Bader_charge_e": -0.21, "electronic_energy_to_part_the_unrelaxed_fragments_kJ_per_mol": 337, "their_relaxation_afterwards_kJ_per_mol": {"the rest": -88, "the ligand": -1}}, "ceilings_on_the_rate": {"method": "A rough ceiling, as no path was searched: the equilibrium constant, times the rate at which the two products would rejoin if every collision of hard spheres 5 Å across did so, and at most kT/h. A barrier to rejoining, a change of spin or the need to line up makes the real rate lower, perhaps by powers of ten. It's the forward rate alone, in the high-pressure limit, so a small molecule at a reactor's pressure can be far slower, and a surface far faster. The rates aren't checked against measurements, and an error of 10 kJ/mol changes one 8-fold at 300 °C. The methods share their entropies, whose error can be tenfold too, and isn't in the spread.", "200 °C": {"log10_of_the_rate_per_s": {"ωB97M-V": -3.5, "PBE0-D3(BJ)": -5.7, "r²SCAN-D4": -9.0, "ωB97M(2)": -6.1, "CCSD(T)": -5.7}, "spread_across_methods_in_powers_of_ten": 5.6, "in_ωB97M-V": {"set_by": "the products' parting", "ΔH_kJ_per_mol": 207, "log10_of_the_prefactor_of_exp(−ΔH/RT)_per_s": 19.4}}, "300 °C": {"log10_of_the_rate_per_s": {"ωB97M-V": 0.5, "PBE0-D3(BJ)": -1.3, "r²SCAN-D4": -4.1, "ωB97M(2)": -1.7, "CCSD(T)": -1.3}, "spread_across_methods_in_powers_of_ten": 4.6, "in_ωB97M-V": {"set_by": "the products' parting", "ΔH_kJ_per_mol": 206, "log10_of_the_prefactor_of_exp(−ΔH/RT)_per_s": 19.3}}, "400 °C": {"log10_of_the_rate_per_s": {"ωB97M-V": 3.3, "PBE0-D3(BJ)": 1.7, "r²SCAN-D4": -0.6, "ωB97M(2)": 1.4, "CCSD(T)": 1.7}, "spread_across_methods_in_powers_of_ten": 3.9, "in_ωB97M-V": {"set_by": "the products' parting", "ΔH_kJ_per_mol": 205, "log10_of_the_prefactor_of_exp(−ΔH/RT)_per_s": 19.2}}}, "species": [{"species": "WF5(SMe)", "name": "pentafluoro(methanethiolato)tungsten", "formula": "CH3F5SW", "spin": "singlet", "starts_relaxed": {"by the learned potential": 24, "by DFT, until clearly higher": 1}, "in_PBE0-D3(BJ)": {"bonds_to_the_centre": [{"ligand": "F", "count": 3, "distances_Å": {"W–F": 1.847}, "bond_order": 0.77, "relaxed_force_constant_N_per_m": 463, "ligand's_intrinsic_charge_e": -0.44}, {"ligand": "F", "count": 1, "distances_Å": {"W–F": 1.831}, "bond_order": 0.83, "relaxed_force_constant_N_per_m": 494, "ligand's_intrinsic_charge_e": -0.41}, {"ligand": "F", "count": 1, "distances_Å": {"W–F": 1.862}, "bond_order": 0.72, "relaxed_force_constant_N_per_m": 429, "ligand's_intrinsic_charge_e": -0.45}, {"ligand": "SMe", "count": 1, "distances_Å": {"W–S": 2.328}, "bond_order": 1.16, "relaxed_force_constant_N_per_m": 247, "ligand's_intrinsic_charge_e": -0.05}], "angles_degrees": {"F–W–F": [84, 87, 88, 93, 105, 166, 168], "F–W–S": [84, 96, 171]}, "centre's_charge_e": {"intrinsic": 2.21, "Bader": 3.27}, "dipole_moment_D": 3.49, "highest_filled_level_eV": -8.35, "orbital_gap_eV": 4.24, "zero_point_energy_kJ_per_mol": 134.6, "entropy_at_298_K_J_per_mol_K": 433, "strongest_harmonic_infrared_bands_[cm⁻¹,km/mol]": [[634, 70], [666, 93], [688, 239], [698, 216], [733, 91]], "atoms_Å": "W 0.000 0.000 0.000; F 1.090 1.397 -0.520; F -0.036 0.744 1.673; F -0.718 -1.533 0.737; F 1.575 -0.991 -0.047; F -0.295 -0.562 -1.732; C -2.673 0.817 -1.927; S -2.019 1.126 -0.276; H -1.970 1.170 -2.677; H -2.853 -0.247 -2.062; H -3.608 1.367 -2.003"}}, {"species": "WF5", "name": "tungsten pentafluoride", "formula": "F5W", "spin": "doublet", "⟨S²⟩_in_ωB97M-V": 0.752, "starts_relaxed": {"by the learned potential": 16, "by DFT, until clearly higher": 5}, "in_PBE0-D3(BJ)": {"bonds_to_the_centre": [{"ligand": "F", "count": 2, "distances_Å": {"W–F": 1.826}, "bond_order": 0.88, "relaxed_force_constant_N_per_m": 272, "ligand's_intrinsic_charge_e": -0.42}, {"ligand": "F", "count": 2, "distances_Å": {"W–F": 1.882}, "bond_order": 0.73, "relaxed_force_constant_N_per_m": 450, "ligand's_intrinsic_charge_e": -0.5}, {"ligand": "F", "count": 1, "distances_Å": {"W–F": 1.805}, "bond_order": 0.89, "relaxed_force_constant_N_per_m": 545, "ligand's_intrinsic_charge_e": -0.4}], "angles_degrees": {"F–W–F": [90, 109, 125, 126, 179]}, "centre's_charge_e": {"intrinsic": 2.25, "Bader": 3.08}, "centre's_intrinsic_spin_population": 0.84, "dipole_moment_D": 0.73, "highest_filled_level_eV": -6.92, "orbital_gap_eV": 3.11, "zero_point_energy_kJ_per_mol": 27.9, "entropy_at_298_K_J_per_mol_K": 373, "strongest_harmonic_infrared_bands_[cm⁻¹,km/mol]": [[194, 22], [647, 177], [663, 285], [748, 157], [760, 21]], "atoms_Å": "W 0.000 0.000 0.000; F -0.777 -0.632 -1.526; F -0.736 -1.440 0.963; F 1.660 -0.736 0.181; F 0.746 1.425 -0.978; F -0.762 1.170 1.144"}}, {"species": "SMe", "name": "methanethiyl radical", "formula": "CH3S", "smiles": "C[S]", "spin": "doublet", "⟨S²⟩_in_ωB97M-V": 0.753}], "run_times": ["search over shapes, conformers and spins, with the learned potential OrbMol-v2, 3 runs (5 to 11 atoms): 11 to 73 s each on 4 vCPUs (AMD EPYC, Intel Xeon).", "PBE0-D3(BJ) relaxations and vibrations, in the DFT code (11 atoms): 289 s on 8 vCPUs (AMD EPYC).", "single points in four functionals, with PBE0's charges and bond orders, in the DFT code (11 atoms): 117 s on 8 vCPUs (AMD EPYC).", "PBE0-D3(BJ) relaxations and vibrations, in the DFT code, 2 runs (5 to 6 atoms): 32 to 1,628 s each on 4 vCPUs (AMD EPYC).", "single points in four functionals, with PBE0's charges and bond orders, in the DFT code, 2 runs (5 to 6 atoms): 24 to 118 s each on 4 vCPUs (AMD EPYC).", "PBE0 single points without and with spin–orbit coupling, in the DFT code, 3 runs (5 to 11 atoms): 11 to 35 s each on 4 vCPUs (AMD EPYC).", "CCSD(T) in a triple-zeta basis, and MP2 in a quadruple-zeta one, in the DFT code, 2 runs (6 to 11 atoms): 285 to 405 s each on 16 vCPUs (AMD EPYC).", "CCSD(T) in a triple-zeta basis, and MP2 in a quadruple-zeta one, in the DFT code (5 atoms): 15 s on 4 vCPUs (AMD EPYC).", "PBE0-D3(BJ) single points of the two unrelaxed fragments, in the DFT code (6 atoms): 36 s on 4 vCPUs (AMD EPYC)."]}